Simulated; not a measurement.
{"fragment": "CHCHCH", "formula": "C3H3", "face": "Mo(110)", "about": "Part of a network of reactions for the thermal atomic layer deposition of Mo on itself. The slab was cut from the crystal at rev-vdW-DF2's lattice (a = 3.149 Å), and is 6.7 Å thick, with its lowest 50% of atoms held. In rev-vdW-DF2's tests of this slab with Cl, CO and an adatom, a finer k-mesh than the energies' moved an energy of adsorption by up to 0.03 eV (1.5%), a wider cell (where the site was the same) by 0.02 eV (0.8%), and more held layers by 0.02 eV (0.9%), where the percentages are of those energies' mean size. ", "method": "Plane-wave PAW DFT. rev-vdW-DF2 made the structures and vibrations, from starts that learned potentials proposed, and r²SCAN+rVV10, optB88-vdW and RPBE are single points on those structures. optB88-vdW is close kin to rev-vdW-DF2, so their agreement shows little, and RPBE has no dispersion, so it binds large fragments too weakly. A star marks what is adsorbed. Each fragment is alone in its cell on a clean face, where a film that grows is crowded and rough. Energies are electronic, with no zero-point energy unless they say so. The slab is Mo64, with its lowest 32 atoms held, in a cell of 1.12 nm² by 22.5 Å, with a dipole correction. Its k-mesh is 2×2 shifted for structures and 3×3 for energies, which are extrapolated from a Gaussian smearing of 0.2 eV. Each energy had a search for lower electronic states. rev-vdW-DF2's also tested for a magnet, and the other methods have spin only where it found one. Free molecules and solids were relaxed in rev-vdW-DF2 too, in cells and meshes of their own, and each method has one cutoff for them and the slab. Atoms count as bonded within 1.22 times the sum of their covalent radii plus 0.1 Å, and hollows of different stacking aren't told apart. Wavenumbers are with the slab held still, so by the reduced mass the stretch of a bond to one of its atoms is too low, by up to about half where that atom is much the lighter.", "search": "The learned potential PET-MAD relaxed 112 starts, which were made by docking it at random sites. It then tried 64 changes to the lowest. Another learned potential relaxed 144 more starts. DFT relaxed 4 of the proposed structures.", "known_errors": ["Against 9 binding energies of H, O and small molecules on Ru, Rh and Ir, derived from measurements, the mean absolute error was 0.33 eV (29% of the mean size) in rev-vdW-DF2, 0.49 (43%) in r²SCAN+rVV10, 0.33 (29%) in optB88-vdW and 0.29 (25%) in RPBE. In rev-vdW-DF2, all of them were too strong. RPBE's error is mostly that of NH₃ and two alkanes, which it binds too weakly or not at all. In rev-vdW-DF2, 7 differences between them of over 0.2 eV (0.61 on average) were 25% off, and 100% had the right sign. So rev-vdW-DF2 missed our pass mark (0.2 eV and 25%, with differences under 50% off and 85% right in sign). Trends between faces are barely tested. No measured case had a halogen, a precursor or a large ligand, or was on Mo or a compound.", "A random 75 early fragments were searched again, about three times as hard and from another seed. In rev-vdW-DF2 that found a state over 0.1 eV lower (3% of a mean formation energy) in 6 of them, by at most 0.8 eV. The larger ones among them had had about 50 to 65 starts on PET-MAD, where later ones have 112."], "first_starts_that_became_something_else_on_PET-MAD": {"CHCCH* + H*": 7, "cyclo[CHCHCH]*": 1}, "formation_energy_eV": {"reaction": "3 CH4(g) → CHCHCH* + 4.5 H2(g)", "rev-vdW-DF2": 1.71, "r²SCAN+rVV10": 1.92, "optB88-vdW": 1.84, "RPBE": 2.88, "range": "1.17 eV, 56% of their mean size (0.21 eV without RPBE)", "signs": "agree"}, "in_rev-vdW-DF2": {"bonded": "C to 3 Mo (×3)", "bonds_to_the_slab_Å": {"C1–Mo(s)": [2.18, 2.22, 2.23], "C3–Mo(s)": [2.31, 2.49, 2.51], "C5–Mo(s)": [2.18, 2.19, 2.28]}, "own_bonds_Å": {"C1–H2": 1.1, "C1–C3": 1.52, "C3–H4": 1.1, "C3–C5": 1.51, "C5–H6": 1.1}, "bader_charge_e": -1.57, "bader_charges_e": {"C1": -0.74, "H2": 0.06, "C3": -0.27, "H4": 0.05, "C5": -0.72, "H6": 0.06}, "work_function_eV": {"clean": 4.84, "with_it": 4.46}, "d_band_centre_of_the_bonded_atoms_when_clean_eV": -0.21, "largest_move_of_a_slab_atom_Å": 0.18, "wavenumbers_cm-1": "238 295 297 332 421 467 485 649 670 769 828 856 1010 1053 1240 2928 2929 2957", "poses_and_their_eV_above_it_on_the_structures_mesh": [["C to 3 Mo (×3)", 0.0], ["C to 3 Mo (×2); C to 1 Mo", 0.02], ["C to 3 Mo (×2); C to 2 Mo", 0.06]], "structure_Å": "C1 0.00 0.00 1.47; H2 -0.11 0.63 2.37; C3 -0.14 -1.48 1.80; H4 -0.62 -1.66 2.77; C5 1.00 -2.44 1.52; H6 1.45 -2.84 2.44; Mo(s) -1.48 -0.76 0.06; Mo(s) 0.41 1.70 0.09; Mo(s) 1.53 -0.77 0.06; Mo(s) -0.45 -3.28 0.10; Mo(s) 2.31 -3.37 0.04"}, "run_times": ["a search for a fragment's poses with the learned potential PET-MAD (70 atoms): 257 s on 16 vCPUs (AMD EPYC).", "relaxations with a learned potential, and not DFT (70 atoms): 16 s on one shared H100.", "rev-vdW-DF2 relaxation of a slab, 5 runs (64 to 70 atoms): 29 to 108 s each on 16 vCPUs (AMD EPYC).", "rev-vdW-DF2 single point on a slab, with a search for lower electronic states, 4 runs (64 to 70 atoms): 19 to 309 s each on 16 vCPUs (AMD EPYC).", "r²SCAN+rVV10 single point on a slab, with a search for lower electronic states, 2 runs (64 to 70 atoms): 123 to 255 s each on 16 vCPUs (AMD EPYC).", "optB88-vdW single point on a slab, with a search for lower electronic states, 2 runs (64 to 70 atoms): 37 to 64 s each on 16 vCPUs (AMD EPYC).", "RPBE single point on a slab, with a search for lower electronic states, 2 runs (64 to 70 atoms): 32 to 48 s each on 16 vCPUs (AMD EPYC).", "rev-vdW-DF2 force constants of an adsorbate by finite differences in the DFT code (70 atoms): 603 s on 16 vCPUs (AMD EPYC)."]}